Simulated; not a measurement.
{"formula": "GdPd3", "space_group": "Pm-3m", "property": "relaxed structure and ground state", "method": {"name": "r²SCANh", "program": "dft", "in_general": "The crystal is relaxed with density functional theory in a plane-wave PAW code, using r²SCANh, a hybrid of r²SCAN with a tenth of exact exchange, with spin. DFT starts from a learned potential's guess (PET-MAD or PET-OMat) where that lies near the starting structure, and from the starting structure too where the guess goes far. A few collinear magnetic orders are tried wherever a moment survives, and the relaxation keeps the starting symmetry unless such an order lowers it. All this is at 0 K, for perfectly ordered crystals, without zero-point energy, spin–orbit coupling, a Hubbard U or long-range dispersion forces. Here r²SCAN relaxes each crystal first and searches its magnetic orders. r²SCANh then relaxes it again on a coarser k-mesh, and its energy is corrected to the usual mesh by the change that r²SCAN shows between the two. That leaves an error of about 2 meV per atom in an insulator, and up to 20 in a metal. Where both functionals give a crystal no moments and a gap of over 0.15 eV, and r²SCAN shows that the coarser mesh displaces its structure, that is corrected in the same way."}, "notes": ["r²SCANh began from r²SCAN's result, and ran on a coarser k-mesh. Its energy is corrected to the usual mesh by the change that r²SCAN shows between the two, which in a metal leaves it uncertain by 5 to 20 meV per atom."], "values": {"volume_Å3_per_atom": 17.36, "density_g_per_cm3": 11.4, "formation_energy_eV_per_atom": -0.914, "band_gap_eV": 0.0, "magnetic_order": "ferromagnetic", "net_spin_moment_μB_per_formula_unit": 7.08, "largest_atomic_spin_moment_μB": 7.04}, "structure": {"cell": {"a": 4.11}, "sites": [["Gd", "1a", 0, 0, 0], ["Pd", "3c", 0, 0.5, 0.5]], "relaxed_in": "r²SCANh", "starting_structure": "a measured one from the Crystallography Open Database", "before_relaxation": {"space_group": "Pm-3m", "cell": {"a": 4.08}, "sites": [["Gd", "1a", 0, 0, 0], ["Pd", "3c", 0, 0.5, 0.5]]}}, "measured": ["Measured at an unlisted temperature: a = 4.080 Å (Pramana, Journal of Physics 22, 329, 1984; COD 1522422). The relaxed volume is 2.2% larger."], "notes_on_the_results": {"notes": ["Relaxed GdPd₃: space group Pm-3m, 4 atoms in the primitive cell, 17.36 Å³ per atom, 11.40 g/cm³", "Neighbours: Gd has 12 Pd at 2.91 Å [cuboctahedron]. Pd has 4 Gd at 2.91 Å and 8 Pd at 2.91 Å [cuboctahedron].", "Formation energy: −0.914 eV per atom, from ferromagnetic hcp Gd (space group P6_3/mmc) and fcc Pd (space group Fm-3m, ferromagnetic in the lowest state that our search found in r²SCANh, unlike the real metal).", "Magnetism: undecided, since r²SCANh can't rank its best parallel and opposed orders. The results here are for the one that is ferromagnetic, with a net moment of 7.08 μB per formula unit (μ₀M = 1.188 T). The moments within atomic spheres, whose radii are about 0.4 of each atom's shortest bond and so grow with it, are Gd 7.04 μB. r²SCAN searched the magnetic orders from four collinear starts, and its best with opposed spins was then relaxed in r²SCANh too. In r²SCANh that lies 7.6 meV per Gd above parallel spins, give or take 80 on these k-meshes, which is too little to rank them. In r²SCAN itself, the best order with opposed spins lies 0.5 meV per Gd below parallel spins.", "r²SCAN had relaxed the crystal to 17.42 Å³ per atom.", "Band gap (r²SCANh): none, so it is a metal."]}, "run_times": {"this_calculation": ["r²SCAN single point, 10 runs (spin-polarised): from 4 s (4 atoms, 500 k-points, light settings) to 30 s (8 atoms, 648 k-points) on 4 vCPUs (AMD EPYC), summing to 1.9 min.", "r²SCAN single point (8 atoms, 1,728 k-points, spin-polarised): 31 s on 16 vCPUs (Intel Xeon).", "r²SCAN relaxation (4 atoms, 9×9×9 k-mesh, spin-polarised, 5 steps): 9 s on 4 vCPUs (AMD EPYC).", "r²SCAN relaxation (4 atoms, 3,456 k-points, spin-polarised, 5 steps): 8 s on 16 vCPUs (AMD EPYC).", "r²SCANh single point, 2 runs (8 atoms, 250 k-points, spin-polarised): 1.8 to 2.2 min each on 32 vCPUs (AMD EPYC).", "r²SCANh single point, 2 runs (4 atoms, 500 k-points, spin-polarised): 36 s each on 16 vCPUs (AMD EPYC).", "PBEsol+U single point, 4 runs (spin-polarised): from 3 s to 8 s (both of those: 8 atoms, 16 k-points) on 4 vCPUs (AMD EPYC), summing to 20 s.", "PBEsol+U search for the lowest filling of the orbitals, 2 runs (spin-polarised, light settings): 3 s (4 atoms, 32 k-points) and 6 s (8 atoms, 16 k-points) on 4 vCPUs (AMD EPYC).", "r²SCANh relaxation (4 atoms, 500 k-points, spin-polarised, 4 steps): 2.0 min on 16 vCPUs (AMD EPYC).", "r²SCANh relaxation (8 atoms, 250 k-points, spin-polarised, 4 steps): 5.0 min on 32 vCPUs (AMD EPYC).", "Together these used 6.0 vCPU-hours."]}}